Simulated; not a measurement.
{"formula": "Rb2NaTlBr6", "space_group": "P2_1/c", "property": "relaxed structure and formation energy", "method": {"name": "r²SCAN+rVV10", "program": "dft"}, "notes": ["A learned potential took the relaxation's first steps, and DFT finished it. No distortion of lower symmetry was looked for, except any that an order of spins or orbitals brings, so the crystal may be unstable against one.", "The values with spin–orbit coupling rest on a further run, with no atom moved. All the others leave it out.", "The hull is built from a list of measured and predicted phases of these elements, in the same method. Most of those were relaxed by a learned potential and then loosely by DFT, which in a few left the potential's cell as it was.", "Without spin–orbit coupling, which lowers free atoms of Tl, Pb, Bi and Po, the cohesive energy is too high.", "A label such as Br1 counts that element's sites, in the structure's order.", "The formation energy is relative to bcc Rb, bcc Na, hcp Tl and solid Br₂.", "The gap of a halide in r²SCAN+rVV10 is typically 25 to 35% too narrow, by our tests."], "caution": "Some of these results are doubtful; see the notes after them.", "values": {"formation_energy_eV_per_atom": -1.419, "energy_above_hull_meV_per_atom": 6, "cohesive_energy_eV_per_atom": 2.82, "band_gap_eV": 1.84, "gap_is_direct": false, "least_direct_gap_eV": 1.89, "density_g_per_cm3": 4.4, "volume_Å3_per_atom": 33.1, "magnetic_order": "none", "formation_energy_with_spin_orbit_eV_per_atom": -1.41, "band_gap_with_spin_orbit_eV": 1.76, "least_direct_gap_with_spin_orbit_eV": 1.81, "dimensions_of_bonding": 3, "is_polar": false, "nearest_neighbours_Å": {"Tl–Br": 2.75, "Na–Br": 2.89, "Rb–Br": 3.4}, "neighbours": {"Rb": "9 Br (8 at 3.40 to 3.74 and 1 at 4.22 Å) [1 more Br at 4.66 Å]", "Na": "6 Br (4 at 2.89 and 2 at 2.93 Å) [NaBr₆ octahedron]", "Tl": "6 Br (2 at 2.75, 2 at 2.76 and 2 at 2.77 Å) [TlBr₆ octahedron]", "Br1": "1 Tl at 2.76 Å, 1 Na at 2.93 Å and 3 Rb (1 at 3.40, 1 at 3.62 and 1 at 3.74 Å)", "Br2": "1 Tl at 2.77 Å, 1 Na at 2.89 Å and 3 Rb (1 at 3.45 and 2 at 3.67 Å)", "Br3": "1 Tl at 2.75 Å, 1 Na at 2.89 Å and 3 Rb (1 at 3.44, 1 at 3.45 and 1 at 4.22 Å)"}, "lowest_mixture_of_other_formulas": [{"formula": "Rb3Tl2Br9", "space_group": "P2_1/c", "share_of_atoms": 0.467, "formation_energy_eV_per_atom": -1.229, "structure_is_by_analogy": true}, {"formula": "Rb3TlBr6", "space_group": "Pnma", "share_of_atoms": 0.333, "formation_energy_eV_per_atom": -1.476, "structure_is_by_analogy": true}, {"formula": "NaBr", "space_group": "Fm-3m", "share_of_atoms": 0.2, "formation_energy_eV_per_atom": -1.8, "structure_is_from": "the Materials Project"}], "energy_above_that_mixture_meV_per_atom": 6}, "structure": {"cell": {"a": 7.557, "b": 7.943, "c": 13.345, "beta": 124.25}, "sites": [["Rb", "4e", 0.2252, 0.0755, 0.7513], ["Na", "2a", 0, 0, 0], ["Tl", "2d", 0.5, 0, 0.5], ["Br", "4e", 0.1593, 0.1887, 0.4601], ["Br", "4e", 0.2773, 0.704, 0.4647], ["Br", "4e", 0.3339, 0.0024, 0.2562]], "relaxed_in": "r²SCAN+rVV10", "before_relaxation": {"source": "a calculated one from the Alexandria database", "space_group": "P2_1/c", "cell": {"a": 7.863, "b": 8.131, "c": 13.695, "beta": 124.77}, "sites": [["Rb", "4e", 0.2302, 0.0668, 0.7501], ["Na", "2a", 0, 0, 0], ["Tl", "2d", 0.5, 0, 0.5], ["Br", "4e", 0.1693, 0.1935, 0.4584], ["Br", "4e", 0.2689, 0.7125, 0.4608], ["Br", "4e", 0.3387, 0.0108, 0.2573]]}}, "notes_on_the_results": {"notes": ["Through its 6 Br, Na shares corners with 6 Tl. Through its 6 Br, Tl shares corners with 6 Na. That count leaves out Rb.", "Learned potentials relaxed some other structures of this formula and put them higher, and DFT didn't calculate them, so one may still be lower.", "No moments survive from a start with parallel spins.", "The band gap is indirect, from the zone-boundary point k = (0.5, 0.5, −0.5) to Γ. The least direct gap lies at Γ. Here k is in the reciprocal axes of the conventional cell."], "on_the_method": {"known_error": "On compounds with a large volume per atom in our tests, it missed measured formation enthalpies by 0.06 eV per atom and volumes by 1.7% on average. Its competing phases and elements may have used any of our builds. Put on one zero, their energies agreed within 0.13 meV per atom in nine of ten, but about one magnetic run in fifty ended in another state."}}, "run_times": {"relaxation_and_ground_state": ["The learned potential PET-MAD, first guess at the structure, which DFT may not use (20 atoms): 10 s on 4 vCPUs (AMD EPYC).", "r²SCAN+rVV10 single point, 2 runs (20 atoms): 6 s (18 k-points, spin-polarised) and 10 s (75 k-points) on 16 vCPUs.", "r²SCAN+rVV10 single point (20 atoms, 12 k-points): 21 s on 4 vCPUs (Intel Xeon).", "r²SCAN+rVV10 relaxation (20 atoms, 18 k-points, 5 steps): 9 s on 16 vCPUs (AMD EPYC).", "r²SCAN+rVV10 single point with band energies, 3 runs (20 atoms, 18 k-points): from 6 s (bands at 17 k-points) to 23 s (bands at 67 k-points) on 16 vCPUs, summing to 41 s.", "r²SCAN+rVV10+SOC single point with band energies (20 atoms, 12 k-points, bands at 12 k-points): 20 s on 16 vCPUs (Intel Xeon).", "Together these used 25 vCPU-minutes."]}}